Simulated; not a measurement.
{"formula": "NaYbP2S6", "space_group": "P-1", "property": "relaxed structure and ground state", "method": {"name": "PBE0", "program": "dft", "in_general": "The crystal is relaxed with density functional theory in a plane-wave PAW code, using PBE0, a hybrid functional with a quarter of exact exchange, with spin. DFT starts from a learned potential's guess (PET-MAD or PET-OMat) where that lies near the starting structure, and from the starting structure too where the guess goes far. A few collinear magnetic orders are tried wherever a moment survives, and the relaxation keeps the starting symmetry unless such an order lowers it. All this is at 0 K, for perfectly ordered crystals, without zero-point energy, spin–orbit coupling, a Hubbard U or long-range dispersion forces. Here r²SCAN relaxes each crystal first and searches its magnetic orders. PBE0 then relaxes it again on a coarser k-mesh, and its energy is corrected to the usual mesh by the change that r²SCAN shows between the two. In HSE06, where we tested it, that leaves an error of about 2 meV per atom in an insulator, and up to 20 in a metal. Where both functionals give a crystal no moments and a gap of over 0.15 eV, and r²SCAN shows that the coarser mesh displaces its structure, that is corrected in the same way."}, "notes": ["Yb's 4f electrons are in the valence. Functionals often place such levels poorly, and we haven't tested PBE0 on them."], "caution": "Some of these results are doubtful; see the notes after them.", "structure": {"cell": {"a": 6.939, "b": 7.105, "c": 9.174, "alpha": 86.69, "beta": 88.04, "gamma": 88.06}, "sites": [["Na", "2i", 0.031, 0.1051, 0.218], ["Yb", "2i", 0.4751, 0.6177, 0.2476], ["P", "2i", 0.1493, 0.5378, 0.5258], ["P", "2i", 0.4351, 0.8928, 0.9357], ["S", "2i", 0.1548, 0.5318, 0.7458], ["S", "2i", 0.2097, 0.7967, 0.0607], ["S", "2i", 0.2019, 0.7881, 0.4233], ["S", "2i", 0.3321, 0.3371, 0.4467], ["S", "2i", 0.3587, 0.318, 0.062], ["S", "2i", 0.3703, 0.0238, 0.7435]], "relaxed_in": "PBE0", "starting_structure": "a measured one from the Crystallography Open Database", "before_relaxation": {"space_group": "P-1", "cell": {"a": 6.824, "b": 7.037, "c": 9.107, "alpha": 87.17, "beta": 87.62, "gamma": 88.3}, "sites": [["Na", "2i", 0.0317, 0.1023, 0.2323], ["Yb", "2i", 0.4727, 0.6186, 0.2441], ["P", "2i", 0.15, 0.536, 0.5269], ["P", "2i", 0.4341, 0.8913, 0.9355], ["S", "2i", 0.153, 0.5268, 0.7489], ["S", "2i", 0.2023, 0.7959, 0.059], ["S", "2i", 0.2029, 0.7916, 0.4293], ["S", "2i", 0.3329, 0.3335, 0.4425], ["S", "2i", 0.3536, 0.3193, 0.0595], ["S", "2i", 0.3762, 0.0191, 0.7402]]}}, "values": {"volume_Å3_per_atom": 22.55, "density_g_per_cm3": 3.32, "formation_energy_eV_per_atom": -0.944, "band_gap_eV": 2.39, "least_direct_gap_eV": 2.41, "magnetic_order": "ferromagnetic", "net_spin_moment_μB_per_formula_unit": 1.0, "largest_atomic_spin_moment_μB": 0.98}, "measured": ["Measured at an unlisted temperature: a = 6.824 Å, b = 7.037 Å, c = 9.107 Å, α = 87.17°, β = 87.62° and γ = 88.30° (Goh et al., Journal of Solid State Chemistry 160, 195, 2001; COD 1526108). The relaxed volume is 3.4% larger. In the measured cell, the relaxed fractional coordinates put every atom within 0.14 Å of its measured place."], "notes_on_the_results": {"notes": ["Relaxed NaYbP₂S₆: space group P-1, 20 atoms in the primitive cell, 22.55 Å³ per atom, 3.32 g/cm³", "Neighbours: Na has 7 S (6 at 2.88 to 3.13 and 1 at 3.52 Å) [1 more S at 3.72 Å]. Yb has 8 S at 2.74 to 3.19 Å. P1 and P2 have 3 S at 2.00 to 2.04 Å and 1 P at 2.21 to 2.23 Å. S1, S3 and S6 have 1 P at 2.00 to 2.02 Å, 1 Yb at 2.74 to 2.80 Å and 1 Na at 2.88 to 3.08 Å. S2 has 1 P at 2.02 Å, 1 Yb at 2.79 Å and 2 Na at 2.91 and 3.13 Å. S4 has 1 P at 2.03 Å, 2 Yb at 2.81 and 3.19 Å and 1 Na at 3.52 Å. S5 has 1 P at 2.04 Å, 2 Yb at 2.95 and 3.04 Å and 1 Na at 3.04 Å. The shortest Yb–P distance is 3.38 Å and Na–P 3.57 Å.", "DFT ends in this structure both from the starting structure and from a learned potential's guess. Those two relaxations were in r²SCAN, from whose result PBE0 went on.", "Formation energy: −0.944 eV per atom, from bcc Na (space group Im-3m), fcc Yb (space group Fm-3m), black P (space group Cmce; measured enthalpies usually start from red P or else from white P, which lies higher) and orthorhombic S₈ (space group Fddd).", "Magnetism: undecided, since PBE0 can't rank its best parallel and opposed orders. The results here are for the one that is ferromagnetic, with a net moment of 1.00 μB per formula unit (μ₀M = 0.052 T). The moments within atomic spheres, whose radii are about 0.4 of each atom's shortest bond and so grow with it, are Yb 0.98 μB. r²SCAN searched the magnetic orders from 17 collinear starts, and its best with opposed spins was then relaxed in PBE0 too. In PBE0 that lies within 0.1 meV per Yb of parallel spins, which is too little to rank them. r²SCAN ranked the orders without a gap, which changes the couplings, so an order that wasn't tried in PBE0 may lie lower. In r²SCAN itself, the best order with opposed spins lies 1.2 meV per Yb above parallel spins.", "PBE0 began from r²SCAN's result, and ran on a coarser k-mesh. r²SCAN makes this crystal a metal, unlike PBE0, so it can't correct the energy for that mesh, which may leave it off by a few meV per atom.", "r²SCAN had relaxed the crystal to 22.60 Å³ per atom.", "The first relaxation, in r²SCAN, ended with no gap, so PBE0 was also started from the starting structure. That start ended within 4 meV per atom of the first, which is too near to rank them on these k-meshes. The first one's result is given.", "Band gap (PBE0): 2.39 eV, indirect, from the zone-boundary point k = (0.5, 0.5, 0) to the zone-boundary point k = (0.5, 0, 0). Both edges belong to the minority spin. The least direct gap within one spin is 2.41 eV, at the zone-boundary point k = (0.5, 0.5, 0). Here k is in the reciprocal axes of the conventional cell. On this structure r²SCAN has no gap."]}, "run_times": {"this_calculation": ["r²SCAN single point, 55 runs: from 11 s (20 atoms, 72 k-points, light settings) to 22 min (40 atoms, 36 k-points, spin-polarised, light settings) on 16 vCPUs, summing to 5.3 h.", "r²SCAN single point, 11 runs (spin-polarised): from 4.6 min (20 atoms, 200 k-points) to 41 min (40 atoms, 108 k-points) on 32 vCPUs, summing to 3.9 h.", "r²SCAN relaxation, 3 runs (20 atoms, spin-polarised): from 2.5 min (36 k-points, 5 steps) to 31 min (90 k-points, 9 steps) on 16 vCPUs, summing to 48 min.", "r²SCAN single point, with its SCF unconverged, 9 runs (spin-polarised): from 4.0 min (20 atoms, 200 k-points) to 24 min (40 atoms, 108 k-points) on 16 vCPUs, summing to 2.0 h.", "PBE0 single point, 2 runs (20 atoms, spin-polarised): 25 min (18 k-points) and 26 min (16 k-points) on 16 vCPUs.", "PBE0 single point, 3 runs (spin-polarised): from 33 min (20 atoms, 32 k-points) to 41 min (40 atoms, 9 k-points) on 32 vCPUs, summing to 1.8 h.", "PBE0 relaxation, 2 runs (40 atoms, spin-polarised): 3.4 h (8 k-points, 6 steps) and 4.3 h (9 k-points, 9 steps) on 32 vCPUs (Intel Xeon).", "PBE0 relaxation, 2 runs (20 atoms, spin-polarised): 88 min (16 k-points, 6 steps) and 2.5 h (18 k-points, 8 steps) on 16 vCPUs.", "r²SCAN single point with band energies, 3 runs (20 atoms, 200 k-points, spin-polarised): from 3.6 min (bands at 59 k-points) to 4.4 min (bands at 30 k-points) on 16 vCPUs (AMD EPYC), summing to 12 min.", "PBE0 single point with band energies (20 atoms, 32 k-points, bands at 3 k-points, spin-polarised): 39 min on 32 vCPUs (Intel Xeon).", "Together these used 662 vCPU-hours."]}}